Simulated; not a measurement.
{"material": "amorphous SiO₂/largely crystalline HfO₂ with an oxide layer of 75% Li and 25% Th", "family": "dipole layers between amorphous silica and largely crystalline hafnia", "design": {"dopant": "Th", "codopant": "Li", "share": 75}, "added_cations_1e14_per_cm2": {"Li": 5.44, "Th": 1.81}, "method": "Learned potentials made this structure. NEP89 quenched the two films, and PET-MAD relaxed them, and then, with every mass set to 25 u, melted the middle of the stack at 5000 K, held it at 3200 K for 4.5 ps, cooled it to 1400 K in 9 ps and then to 100 K, and relaxed it. r²SCAN at 500 eV (PAW, Γ point, dipole correction) then relaxed it for up to 12 steps, towards 0.12 eV/Å. Atoms tagged 0 stayed where the potentials put them, and those tagged 2 moved as one body. The undoped stacks' and crystalline oxides' values were calculated beforehand in the DFT code, with the same PAW files. A threshold shift is the vacuum step of a blank, which is the same stack with a layer of HfO₂, less this stack's.", "check_against_measurements": "This method missed its check: for six elements, differences between mean shifts were 0.32 V off, where 0.25 was allowed and predicting no change gives 0.44. That supports a large change's direction, and not its size. The other quantities are unchecked. No measured shift was compared for Li. No measured shift was compared for Th.", "limits": "There is no silicon channel, gate metal or fixed charge, and the layer was put at the interface by hand. The potentials have no explicit long-range electrostatics. PET-MAD's energies favour large dipoles more than r²SCAN's do, so it probably exaggerates differences between layers. The slab's free faces can set its gap. The melt's height is fixed by an assumed volume for each oxide, which the added thickness mostly repeats.", "note": "This is one small glass. Its step scatters from glass to glass by 0.6 to 1.2 V, depending on the layer, so only the mean of many is a prediction. A state's shares are as the DFT code divides it among the atoms, and another division would give other shares.", "zero_of_the_shifts": "The blank only adds HfO₂ to HfO₂, which should shift nothing, yet its vacuum step lies 0.26 ± 0.05 V from that of the stack with no layer, for an unknown cause. So the zero of these shifts is unsure by about that much, and those from the blank were mostly more negative than the measured ones.", "threshold_shift_of_all_cells_V": {"mean": -0.895, "standard_error": 0.072, "cells": 128, "mean_from_the_stack_with_no_layer": -0.631}, "r2SCAN": {"vacuum_step_hafnia_less_silica_eV": -0.247, "slab_gap_eV": 4.238, "highest_filled_state_shares": {"O": 0.95, "Si": 0.0, "Hf": 0.04, "Th": 0.0, "Li": 0.0}, "lowest_empty_state_shares": {"O": 0.47, "Si": 0.03, "Hf": 0.47, "Th": 0.02, "Li": 0.02}, "threshold_shift_V": -1.397, "largest_force_left_eV_per_angstrom": 0.317, "dopants": {"Li": {"effective_coordination_number": 2.9, "oxygen_bond_angstrom": 1.978, "share_of_its_oxygens_on_Si": 0.5, "share_of_its_oxygens_on_Hf": 0.67}, "Th": {"effective_coordination_number": 4.73, "oxygen_bond_angstrom": 2.308, "share_of_its_oxygens_on_Si": 0.3, "share_of_its_oxygens_on_Hf": 0.6}}, "Si_O_Si_bridges": 43, "oxygens_on_one_Si": 10, "O_O_bonds": 0}, "structure_from_the_learned_potentials": {"cell_angstrom": [10.5, 10.5, 28.0], "elements": "O Si Si O O Si Si O O Si O O Si O O O O O Si O O O O O O O O O Si O O Si O O O Si Si O O O Si O O O Si O O Si O O Si Si Si O Si O O O O Si O O Si Si Si O Si Si O O O O O O Hf O Hf Hf O O O O Hf Hf O Hf O O O O O O Hf Hf O O Hf Hf O O Hf O O Hf Hf O O O O Hf Hf O O Hf O O Hf O O O O O Hf O O Hf O Hf O Hf O O O O Hf O O O Hf O O O O Hf Th O Li Li O Li O Li Li O O Th Li O O", "tags": "011101000001011010001111010101010000000011110111101000111001010111011001112211222121221112221211221122122221111211211122121212111222221211221121111111111111111", "positions_angstrom": [[0.079, 10.281, 7.757], [9.288, 3.998, 15.216], [6.742, 5.668, 10.091], [1.153, 3.652, 9.944], [1.404, 2.57, 7.553], [6.435, 3.526, 9.075], [5.028, 10.358, 7.121], [2.867, 2.865, 5.443], [10.083, 4.404, 7.776], [9.795, 4.608, 6.165], [2.537, 8.238, 8.525], [9.126, 1.49, 12.587], [1.362, 2.436, 5.931], [8.704, 8.035, 11.528], [4.517, 0.336, 11.078], [9.0, 10.304, 5.598], [7.547, 6.922, 9.531], [5.268, 10.115, 8.7], [1.043, 3.939, 8.353], [8.203, 4.44, 5.814], [8.685, 9.124, 9.097], [5.783, 6.16, 11.28], [8.194, 8.55, 17.156], [0.839, 9.621, 9.778], [4.459, 1.349, 6.818], [10.231, 7.522, 13.455], [0.972, 0.906, 5.541], [4.361, 8.225, 10.377], [0.024, 10.211, 6.119], [1.74, 4.214, 12.503], [4.045, 9.175, 6.588], [4.844, 1.96, 11.166], [6.815, 3.069, 7.597], [0.403, 8.743, 5.598], [2.076, 5.134, 7.958], [9.358, 0.05, 8.809], [3.682, 5.298, 8.18], [0.218, 3.483, 5.404], [10.279, 6.094, 5.715], [7.656, 1.917, 5.478], [4.245, 6.703, 10.956], [8.405, 5.166, 15.985], [7.49, 4.176, 10.244], [3.403, 2.725, 11.093], [0.621, 7.326, 6.338], [3.591, 5.716, 9.819], [5.789, 2.239, 12.397], [5.15, 9.61, 10.227], [6.65, 9.286, 10.734], [2.228, 7.192, 6.128], [10.241, 8.21, 12.0], [4.264, 2.882, 6.289], [7.805, 0.562, 6.343], [8.265, 0.832, 7.888], [10.225, 0.804, 11.611], [5.576, 2.374, 9.751], [5.821, 5.048, 8.886], [6.435, 10.212, 6.339], [4.238, 3.925, 7.546], [1.745, 4.271, 14.18], [4.31, 6.599, 7.426], [0.696, 7.393, 10.8], [3.308, 7.849, 7.136], [1.85, 3.08, 11.314], [1.03, 8.146, 9.25], [9.596, 0.997, 10.098], [7.058, 3.302, 6.026], [7.864, 8.355, 10.223], [3.502, 6.768, 12.362], [5.545, 3.432, 5.409], [0.199, 7.421, 7.923], [1.097, 1.698, 11.684], [5.292, 8.954, 16.897], [10.451, 7.929, 16.201], [4.256, 3.619, 21.07], [0.375, 3.622, 22.544], [5.683, 0.43, 16.352], [8.735, 8.012, 15.032], [5.672, 5.374, 20.587], [3.142, 5.369, 20.782], [2.816, 0.118, 22.592], [0.105, 5.395, 17.253], [6.92, 1.868, 22.17], [1.574, 6.695, 16.406], [8.394, 5.37, 20.782], [6.921, 8.868, 22.17], [2.475, 2.969, 14.776], [4.038, 0.052, 18.98], [9.467, 2.634, 16.081], [8.066, 7.118, 22.594], [5.625, 3.622, 22.542], [5.669, 1.872, 20.585], [2.442, 1.017, 15.176], [1.671, 8.867, 22.172], [0.171, 4.457, 14.54], [9.584, 3.815, 18.982], [1.671, 5.368, 22.172], [4.258, 7.12, 21.071], [6.872, 7.418, 14.605], [1.632, 2.755, 18.208], [1.671, 1.868, 22.17], [0.375, 0.122, 22.543], [2.61, 5.622, 17.817], [9.508, 3.619, 21.07], [9.507, 7.121, 21.07], [0.374, 7.124, 22.546], [0.42, 1.873, 20.586], [3.101, 7.963, 16.017], [1.545, 8.146, 18.124], [9.111, 1.216, 14.588], [5.17, 5.443, 18.367], [3.143, 8.868, 20.782], [8.22, 3.484, 14.085], [8.505, 5.327, 18.083], [8.066, 0.118, 22.593], [9.71, 0.012, 18.904], [6.571, 8.687, 18.406], [4.219, 3.663, 18.994], [2.816, 7.116, 22.595], [3.142, 1.871, 20.781], [4.7, 2.12, 16.804], [8.393, 8.87, 20.782], [10.062, 8.723, 18.155], [2.817, 3.618, 22.596], [2.56, 0.362, 17.034], [9.507, 0.12, 21.069], [6.803, 4.132, 17.906], [3.4, 1.892, 18.363], [6.716, 0.224, 18.089], [4.256, 0.12, 21.069], [5.624, 0.124, 22.543], [0.422, 5.374, 20.588], [8.393, 1.87, 20.78], [5.624, 7.122, 22.545], [3.336, 8.892, 17.852], [0.421, 8.872, 20.586], [9.461, 7.019, 19.006], [0.574, 0.714, 14.692], [6.922, 5.368, 22.172], [5.672, 8.872, 20.587], [4.446, 7.407, 18.876], [0.014, 9.808, 12.153], [8.067, 3.618, 22.594], [1.154, 4.611, 18.697], [4.74, 6.868, 14.496], [6.906, 6.625, 18.475], [10.398, 1.814, 18.604], [7.618, 2.917, 12.319], [6.906, 1.374, 15.142], [1.702, 6.259, 12.196], [2.36, 5.674, 14.726], [1.665, 0.361, 8.781], [7.018, 1.789, 19.125], [5.079, 5.588, 16.41], [5.329, 4.842, 13.968], [6.244, 3.764, 15.507], [5.656, 0.822, 13.538], [8.549, 9.847, 14.638], [4.253, 0.249, 14.728]]}, "structure_after_r2SCAN": {"cell_angstrom": [10.5, 10.5, 28.0], "elements": "O Si Si O O Si Si O O Si O O Si O O O O O Si O O O O O O O O O Si O O Si O O O Si Si O O O Si O O O Si O O Si O O Si Si Si O Si O O O O Si O O Si Si Si O Si Si O O O O O O Hf O Hf Hf O O O O Hf Hf O Hf O O O O O O Hf Hf O O Hf Hf O O Hf O O Hf Hf O O O O Hf Hf O O Hf O O Hf O O O O O Hf O O Hf O Hf O Hf O O O O Hf O O O Hf O O O O Hf Th O Li Li O Li O Li Li O O Th Li O O", "tags": "011101000001011010001111010101010000000011110111101000111001010111011001112211222121221112221211221122122221111211211122121212111222221211221121111111111111111", "positions_angstrom": [[0.079, 10.281, 7.757], [9.405, 3.508, 14.919], [6.805, 5.626, 10.126], [1.218, 3.512, 9.894], [1.404, 2.57, 7.553], [6.556, 3.491, 9.111], [5.028, 10.358, 7.121], [2.867, 2.865, 5.443], [10.083, 4.404, 7.776], [9.795, 4.608, 6.165], [2.537, 8.238, 8.525], [9.591, 1.096, 12.553], [1.362, 2.436, 5.931], [8.84, 8.035, 11.546], [4.626, 0.216, 11.103], [9.0, 10.304, 5.598], [7.64, 6.867, 9.572], [5.268, 10.115, 8.7], [1.043, 3.939, 8.353], [8.203, 4.44, 5.814], [8.712, 9.108, 9.097], [5.813, 6.158, 11.27], [8.519, 7.789, 16.986], [0.877, 9.638, 9.818], [4.459, 1.349, 6.818], [10.49, 7.003, 13.238], [0.972, 0.906, 5.541], [4.381, 8.15, 10.33], [0.024, 10.211, 6.119], [1.93, 3.818, 12.364], [4.045, 9.175, 6.588], [5.01, 1.823, 11.148], [6.815, 3.069, 7.597], [0.403, 8.743, 5.598], [2.076, 5.134, 7.958], [9.358, 0.05, 8.809], [3.682, 5.298, 8.18], [0.218, 3.483, 5.404], [10.279, 6.094, 5.715], [7.656, 1.917, 5.478], [4.244, 6.64, 10.957], [8.83, 4.849, 15.667], [7.621, 4.17, 10.231], [3.629, 2.622, 10.856], [0.621, 7.326, 6.338], [3.62, 5.663, 9.808], [5.901, 1.961, 12.466], [5.199, 9.51, 10.196], [6.695, 9.185, 10.733], [2.228, 7.192, 6.128], [10.424, 7.913, 11.929], [4.264, 2.882, 6.289], [7.805, 0.562, 6.343], [8.265, 0.832, 7.888], [10.591, 0.386, 11.44], [5.889, 2.232, 9.824], [5.864, 4.982, 8.944], [6.435, 10.212, 6.339], [4.238, 3.925, 7.546], [1.987, 3.634, 13.995], [4.31, 6.599, 7.426], [0.732, 7.265, 10.596], [3.308, 7.849, 7.136], [2.045, 2.82, 11.122], [1.04, 8.146, 9.223], [9.661, 0.911, 10.12], [7.058, 3.302, 6.026], [7.96, 8.3, 10.252], [3.538, 6.7, 12.371], [5.545, 3.432, 5.409], [0.199, 7.421, 7.923], [1.458, 1.307, 11.3], [5.612, 8.198, 16.534], [10.807, 7.221, 16.033], [4.612, 2.82, 20.758], [0.73, 2.823, 22.233], [6.08, -0.321, 15.965], [9.021, 7.343, 14.958], [6.028, 4.575, 20.276], [3.498, 4.57, 20.47], [3.172, -0.681, 22.281], [0.468, 4.573, 16.966], [7.276, 1.07, 21.859], [1.88, 5.975, 16.293], [8.749, 4.571, 20.471], [7.277, 8.069, 21.859], [2.969, 2.427, 14.447], [4.453, -0.724, 18.694], [9.377, 2.144, 15.825], [8.421, 6.319, 22.283], [5.981, 2.823, 22.231], [6.025, 1.073, 20.273], [2.948, 0.443, 15.026], [2.027, 8.068, 21.86], [0.405, 3.539, 14.316], [9.916, 3.012, 18.674], [2.027, 4.569, 21.861], [4.614, 6.321, 20.76], [7.167, 7.07, 14.344], [1.999, 1.93, 17.855], [2.027, 1.07, 21.859], [0.731, -0.677, 22.232], [2.953, 4.822, 17.601], [9.864, 2.82, 20.759], [9.863, 6.322, 20.759], [0.73, 6.325, 22.235], [0.776, 1.074, 20.275], [3.353, 7.288, 15.787], [1.908, 7.373, 17.958], [9.552, 0.584, 14.492], [5.536, 4.655, 17.993], [3.499, 8.069, 20.471], [8.282, 3.25, 13.775], [8.825, 4.55, 17.741], [8.422, -0.681, 22.281], [10.04, -0.725, 18.619], [6.826, 7.898, 18.12], [4.607, 2.849, 18.662], [3.172, 6.317, 22.283], [3.498, 1.072, 20.47], [4.84, 1.276, 16.338], [8.748, 8.071, 20.471], [10.416, 7.96, 17.962], [3.173, 2.82, 22.284], [2.893, -0.456, 16.794], [9.862, -0.679, 20.758], [7.111, 3.429, 17.428], [3.769, 1.101, 18.092], [7.024, -0.514, 17.714], [4.612, -0.679, 20.758], [5.98, -0.675, 22.232], [0.778, 4.575, 20.276], [8.749, 1.072, 20.469], [5.98, 6.324, 22.234], [3.654, 8.177, 17.595], [0.777, 8.074, 20.275], [9.823, 6.2, 18.706], [1.029, 0.308, 14.658], [7.277, 4.569, 21.86], [6.027, 8.073, 20.276], [4.821, 6.66, 18.546], [0.358, 9.46, 12.214], [8.423, 2.819, 22.283], [1.485, 3.771, 18.403], [5.044, 6.524, 14.356], [7.241, 5.864, 18.18], [10.736, 1.041, 18.314], [8.046, 2.393, 12.148], [7.176, 0.691, 14.694], [1.816, 6.084, 12.899], [2.443, 5.109, 14.512], [1.569, 0.564, 8.918], [7.419, 0.983, 18.803], [5.32, 4.907, 16.044], [5.465, 4.557, 13.523], [6.204, 3.098, 14.817], [5.882, 0.165, 13.144], [9.054, 9.239, 14.704], [4.563, -0.555, 14.376]]}, "run_times": ["melt and quench of 2 cells with the learned potential PET-MAD, 64 runs (159 atoms): 2,558 to 6,768 s each on 4 vCPUs (AMD EPYC, Intel Xeon).", "r²SCAN relaxation, 128 runs (159 atoms): 116 to 1,027 s each on 16 vCPUs (AMD EPYC, Intel Xeon).", "HSE06 single point, 4 runs (159 atoms): 545 to 753 s each on 16 vCPUs (Intel Xeon)."]}